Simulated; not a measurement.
{"formula": "PbTa2V2O11", "space_group": "R-3m", "property": "elastic stiffness", "method": {"name": "r²SCAN, from the stresses under strains of about 1% with the atoms relaxed, at 0 K", "program": "dft", "known_error": "In our tests of r²SCAN on semiconductors and insulators without moments, the bulk modulus was typically 6% from the measured one (167 crystals), and the shear modulus 4%, mostly too high (57)."}, "notes": ["The constants are the independent ones, in Voigt's notation, with x along a and y in the plane of a and b.", "The first three moduli are a polycrystal's, as Hill's means of Reuss's and Voigt's bounds, and they give the sound speeds and the Debye temperature. The hydrostatic bulk modulus is a single crystal's, in the limit of zero pressure. The minimum conductivity is Cahill's estimate of what vibrations alone would carry in the same solid fully disordered, at high temperature, and isn't the crystal's.", "An elastically stable crystal can still have unstable vibrations.", "The values leave out spin–orbit coupling.", "The remaining notes are on the crystal's structure and ground state.", "In our tests on thirteen oxides of pentavalent V, the gap in r²SCAN was from 13% narrower than the measured one to 30% wider, and more often wider.", "With spin–orbit coupling a gap in r²SCAN is usually too narrow, so it needn't be nearer the real one than the gap without."], "values": {"bulk_modulus_GPa": 107, "shear_modulus_GPa": 41.8, "young_modulus_GPa": 111, "poisson_ratio": 0.33, "elastically_stable": true, "elastic_constants_GPa": {"C11": 191, "C12": 92.7, "C13": 69.8, "C33": 139, "C44": 36.1, "C14": 10.6}, "density_g_per_cm3": 5.83, "hydrostatic_bulk_modulus_GPa": 105, "bulk_modulus_bounds_GPa": [105, 110], "shear_modulus_bounds_GPa": [40.1, 43.5], "universal_anisotropy_index": 0.47, "bulk_over_shear_modulus": 2.56, "young_moduli_along_x_y_z_GPa": [129, 129, 104], "linear_compressibilities_along_x_y_z_per_TPa": [2.33, 2.33, 4.87], "longitudinal_sound_speed_km_per_s": 5.29, "transverse_sound_speed_km_per_s": 2.68, "mean_sound_speed_km_per_s": 3.0, "debye_temperature_K": 362, "minimum_lattice_thermal_conductivity_W_per_m_K": 0.97}, "structure": {"cell": {"a": 5.558, "c": 27.06}, "sites": [["Pb", "3a", 0, 0, 0], ["Ta", "6c", 0, 0, 0.1292], ["V", "6c", 0, 0, 0.3933], ["O", "6c", 0, 0, 0.3331], ["O", "9d", 0.5, 0, 0.5], ["O", "18h", 0.1609, 0.8391, 0.0793]], "relaxed_in": "r²SCAN", "starting_structure": "a calculated one from the Open Quantum Materials Database"}, "ground_state": {"method": "r²SCAN", "program": "dft", "energy_above_hull_meV_per_atom": 12, "magnetic_order": "none"}, "run_times": {"this_property": ["r²SCAN relaxation in a fixed cell for the elastic constants, 5 runs (16 atoms, 108 k-points): from 8 s (3 steps) to 19 s (6 steps) on 16 vCPUs (AMD EPYC), summing to 78 s."]}}